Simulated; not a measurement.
{"formula": "Pm5Re2O12", "space_group": "C2/m", "property": "refractive index and optical absorption", "method": {"name": "r²SCAN by independent particles, moved to HSE06's gap, without excitons, local fields, phonons or spin–orbit coupling", "program": "our DFT code", "known_error": "We have no test on magnets or with 4f electrons held in the core, and in our tests on 54 other crystals with direct gaps over 1.2 eV, it missed the refractive index measured below the gap by 3% on average."}, "notes": ["The shift exceeds the gap that it corrects, so the strength of the absorption near the edge is uncertain. Where that absorption is strong, the index is uncertain too, even at long wavelengths. In a magnet one shift for all transitions is crude, and those within an ion's own shell, which colour many such crystals, are missing. If p, d or f levels of Re form a band edge, spin–orbit coupling mixes them, which can brighten a weak or forbidden transition, though not one that parity forbids. The 4f electrons of Pm are held in the core, so every transition from or to them is missing, and the real crystal can absorb light below these onsets.", "Spin–orbit coupling, which is left out, may change the gap and this spectrum.", "Spin–orbit coupling, which is left out, may lower the onsets.", "The onsets share the error of HSE06's gap. In our one test on a magnet of a 4d or 5d metal HSE06's gap was about 2 eV wider than the measured one, and in 44 magnetic insulators of 3d metals it missed by 0.7 eV on average.", "The remaining notes are on the crystal's structure and ground state.", "Pm is calculated as trivalent, with its 4f electrons held in the core, so their moment and levels are left out. Its PAW file is pslibrary's, regenerated with an added f projector that was set by agreement with VASP.", "The ground state's values with spin–orbit coupling are our DFT code's without it, plus the changes that VASP finds in r²SCAN, since our DFT code can't add it with our PAW files that hold 4f electrons in the core.", "The magnetic orders were compared without spin–orbit coupling, which is strong on Re, and can change which is lowest.", "r²SCAN can choose the wrong magnetic order, or give one to a crystal that really has none."], "caution": "Some of these results are doubtful; see the notes after them.", "values": {"refractive_index_at_long_wavelengths": 2.47, "electronic_permittivity": 6.12, "refractive_index_at_589_nm": 2.21, "refractive_index_at_589_nm_by_polarisation": {"at 35° from b": 2.14, "at 20° from c": 2.17, "at 33° from a": 2.31}, "birefringence_at_long_wavelengths": 0.895, "birefringence_at_589_nm": 0.166, "abbe_number": null, "onset_of_direct_absorption_at_1_per_μm_eV": 1.31, "onset_above_band_gap_eV": 0.13, "onset_of_direct_absorption_at_10_per_μm_eV": 1.31, "direct_absorption_at_589_nm_per_μm": 4.4, "efficiency_of_an_ideal_solar_cell_0.5_μm_thick_by_direct_absorption_percent": 18.9}, "structure": {"cell": {"a": 12.776, "b": 5.723, "c": 7.745, "beta": 107.86}, "sites": [["Pm", "2a", 0, 0, 0], ["Pm", "4i", 0.3063, 0, 0.1439], ["Pm", "4i", 0.3134, 0, 0.6703], ["Re", "4h", 0, 0.215, 0.5], ["O", "4i", 0.0007, 0, 0.7002], ["O", "4i", 0.4989, 0, 0.3324], ["O", "8j", 0.1553, 0.2519, 0.0767], ["O", "8j", 0.1598, 0.2484, 0.5791]], "relaxed_in": "r²SCAN", "starting_structure": "a calculated one from the Alexandria database"}, "ground_state": {"method": "r²SCAN", "program": "our DFT code", "energy_above_hull_meV_per_atom": 15, "magnetic_order_without_4f_moments": "antiferromagnetic"}, "notes_on_the_results": {"notes": ["Every transition is moved up by 0.99 eV, which makes the least direct gap 1.31 eV, as in HSE06. The band gap in HSE06 is 1.17 eV, and without phonons nothing is absorbed between the two.", "The transition across r²SCAN's least direct gap is weak: its Kane energy 2|p|²/m is 0.05 eV, as a mean over polarisations. No transition at that point up to 3.0 eV higher has a mean Kane energy of 1 eV. But absorption is strong just above that gap, so the transition across the least direct gap doesn't describe the edge.", "The polarisations' onsets lie close together: their spread, from where one reaches 1 per μm to where all do, is 0.04 eV.", "Up to 8 eV, the mean ε₂, smoothed by 0.1 eV, has peaks of 8.9 at 1.4 eV, 0.49 at 2.2 eV, 4.3 at 2.8 eV and 6.2 at 5.3 eV.", "Light of 589 nm lies above the direct gap, so the index there is the real part of a complex one, which we haven't tested and which can change fast with the wavelength. The mean index rises by 0.4497 from 656 to 486 nm, for an Abbe number of 2.7, which doesn't count, since the crystal absorbs at or near those wavelengths.", "Sunlight (AM1.5G) offers 41.3 mA/cm² above the band gap of 1.17 eV, of which a film 500 nm thick on a mirror, with no reflection at its front, absorbs 23.7 by direct transitions. With only the radiative loss of a perfect absorber with that gap, a film's efficiency would be 18.9%. That is as uncertain as the absorption near the edge.", "HSE06 can hold up moments and open a false gap in a compound of a 4d or 5d metal that is really a metal, as many ruthenates and molybdates are.", "The remaining notes are on the crystal's structure and ground state.", "The ground state's band edges weren't searched for again with spin–orbit coupling, so its gap with that may be too wide.", "Without a U, the gap in r²SCAN of a compound with moments on an open d shell can be several times too narrow."]}, "run_times": {"this_property": ["Our DFT code, HSE06 single point with band energies, 2 runs (38 atoms, 18 k-points, bands at 6 k-points, spin-polarised): 10 to 15 min each on 32 vCPUs.", "Our DFT code, PBEsol+U single point, 6 runs (38 atoms, 8 k-points, spin-polarised): 68 s to 1.8 min each on 4 vCPUs (Intel Xeon), summing to 8.3 min.", "Our DFT code, PBEsol+U search for the lowest filling of the orbitals (38 atoms, 8 k-points, spin-polarised, light settings): 9.0 min on 4 vCPUs (Intel Xeon).", "Our DFT code, r²SCAN single point with independent-particle optics (38 atoms, 80 k-points, 40-point k-mesh for the optics, 342 bands, k·p interpolation between the k-points, spin-polarised): 5.2 min on 16 vCPUs (Intel Xeon).", "Our DFT code, r²SCAN single point with independent-particle optics (38 atoms, 80 k-points, 1 k-point for the optics, 114 empty bands, spin-polarised): 6.3 min on 16 vCPUs (Intel Xeon).", "Together these used 18 vCPU-hours."]}}